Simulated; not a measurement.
{"formula": "FeCuZn2", "space_group": "R-3m", "property": "orbital make-up of the electronic states", "method": {"name": "r²SCAN, with Löwdin's projections of the states", "program": "our DFT code", "known_error": "In our tests on 61 crystals, our DFT code and VASP agreed within 0.05 eV on a centre and 1 point on a share nine times in ten, but another choice of orbitals often changes a share by 10 to 60% of itself, and typically moves a centre by 0.1 eV, or by 0.3 for an early metal's d and 0.7 for a metal's p."}, "notes": ["Our DFT code projects the states on free atoms' orbitals, made orthogonal by Löwdin's method, and our own script averages over energy, so counts and shares are approximate.", "A shell's centre is the mean energy of the middle 80% of its filled states, over all its element's atoms, and its marks are the means around their 10% and 90% points. Its count includes its share of the bonds, so a formally empty shell has one too.", "In our tests against measurement (in arXiv:1505.05245 and arXiv:2007.11150), r²SCAN put the d states of Zn and Cd 1.6 to 3.2 eV too high.", "Energies are from the Fermi level, and states are counted down to −12 eV, or −17 for Zn 3d. A shell may have gaps between its marks, so its centre is a mean and needn't be a level. Weight in a distant band can pull a mark far out, and the centre too.", "Densities of states are of both spins, and are converged to about 5%, except beside narrow peaks and in dips. Those at the Fermi level are averaged over about 0.1 eV, so beside a steep edge they take in its tail.", "The remaining notes are on the crystal's structure and ground state.", "r²SCAN puts the magnetic metals Cr, Fe and Co too low in energy beside many of their compounds, so one that has been made can seem unstable, most of all where that element is among its competing phases.", "r²SCAN can give a metal moments that are too large, or that the real one lacks, and can choose the wrong order."], "caution": "Some of these results are doubtful; see the notes after them.", "structure": {"cell": {"a": 2.625, "c": 25.414}, "sites": [["Fe", "3a", 0, 0, 0], ["Cu", "3b", 0, 0, 0.5], ["Zn", "6c", 0, 0, 0.2493]], "relaxed_in": "r²SCAN", "starting_structure": "a calculated one from the Alexandria database"}, "values": {"filled_shells": {"Fe 3d": {"electrons_per_atom": 6.8, "centre_eV": -2.53, "lower_mark_eV": -4.3, "upper_mark_eV": -0.7}, "Cu 3d": {"electrons_per_atom": 9.8, "centre_eV": -3.28, "lower_mark_eV": -4.4, "upper_mark_eV": -2.3}, "Zn 3d": {"electrons_per_atom": 10.0, "centre_eV": -7.79, "lower_mark_eV": -8.4, "upper_mark_eV": -7.2}}, "states_at_the_fermi_level_per_eV_per_atom": 0.39, "mean_states_per_eV_per_atom_in_ranges_from_the_fermi_level": {"−1.5 to 0 eV": 0.52, "−0.3 to 0 eV": 0.45, "0 to 0.3 eV": 0.4, "0 to 1.5 eV": 0.34}, "shares_at_the_fermi_level_percent": {"Fe 3d": 50, "Cu 3d": 5, "Zn 3d": 1, "the rest": 44}, "states_at_the_fermi_level_per_eV_per_atom_of_its_element": {"Fe 3d": 0.78, "Cu 3d": 0.071, "Zn 3d": 0.009}}, "ground_state": {"method": "r²SCAN", "program": "our DFT code", "energy_above_hull_meV_per_atom": 83, "magnetic_order": "antiferromagnetic"}, "notes_on_the_results": {"notes": ["Within 1.5 eV of the Fermi level the density of states, per eV and atom and averaged over about 0.1 eV, is highest (0.68) at −1.45 eV. Within 1.5 eV of the Fermi level it is lowest (0.27) at +1.10 eV.", "The rest of the states lies in shells that aren't named, such as most elements' outer s, or in no orbital, as between the atoms. At the Fermi level it is so large that the named shells are a poor description. Most metals' empty p shells aren't projected on, so their neighbours' counts and shares take in part of that weight."]}, "run_times": {"this_property": ["Our DFT code, r²SCAN single point with density of states (8 atoms, 15×15×15 k-mesh, 29×29×29 k-mesh for the density of states, spin-polarised): 2.0 min on 16 vCPUs (AMD EPYC)."]}}